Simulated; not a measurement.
{"formula": "Ca2Ir2GaAl3", "space_group": "Cm", "property": "relaxed structure and formation energy", "method": {"name": "r²SCAN", "program": "dft", "known_error": "On alloys and other crystals with few anions or none in our tests, it missed measured formation enthalpies by 0.05 eV per atom and volumes by 1.5% on average. Its competing phases and elements may have used any of our builds. Put on one zero, their energies agreed within 0.13 meV per atom in nine of ten, but about one magnetic run in fifty ended in another state."}, "notes": ["A learned potential took the relaxation's first steps, and DFT finished it. No distortion of lower symmetry was looked for, except any that an order of spins or orbitals brings, so the crystal may be unstable against one.", "The values with spin–orbit coupling rest on a further run, with no atom moved. All the others leave it out.", "The hull is built from a list of measured and predicted phases of these elements, in the same method. Most of those were relaxed by a learned potential and then loosely by DFT, which in a few left the potential's cell as it was.", "In our tests the cohesive energies of 22 transition metals missed by 0.4 eV per atom on average, and a compound carries its elements' errors in proportion.", "The states at the Fermi level are averaged over about 0.1 eV.", "A label such as Ca1 counts that element's sites, in the structure's order.", "The formation energy is relative to fcc Ca, fcc Ir, α-Ga and fcc Al.", "Our list of phases has no other structure of this formula, so none was compared."], "values": {"formation_energy_eV_per_atom": -0.742, "energy_above_hull_meV_per_atom": 48, "cohesive_energy_eV_per_atom": 4.75, "band_gap_eV": 0.0, "states_at_fermi_level_per_eV_per_atom": 0.44, "unenhanced_sommerfeld_coefficient_mJ_per_K2_per_mol_of_atoms": 1.04, "density_g_per_cm3": 6.41, "volume_Å3_per_atom": 19.93, "magnetic_order": "none", "formation_energy_with_spin_orbit_eV_per_atom": -0.733, "band_gap_with_spin_orbit_eV": 0.0, "states_at_fermi_level_with_spin_orbit_per_eV_per_atom": 0.44, "dimensions_of_bonding": 3, "is_polar": true, "nearest_neighbours_Å": {"Ir–Al": 2.5, "Ir–Ga": 2.55, "Ca–Ir": 2.89}, "neighbours": {"Ca1": "3 Ir (1 at 2.89 and 2 at 3.20 Å), 8 Al at 3.18 to 3.49 Å, 2 Ga at 3.23 Å and 2 Ca at 3.76 and 3.83 Å", "Ca2": "3 Ir (1 at 2.92 and 2 at 3.18 Å), 7 Al at 3.17 to 3.52 Å, 3 Ga (1 at 3.26 and 2 at 3.43 Å) and 2 Ca at 3.76 and 3.83 Å", "Ir1": "5 Al (1 at 2.52, 2 at 2.53 and 2 at 2.54 Å), 1 Ga at 2.55 Å and 3 Ca (1 at 2.89 and 2 at 3.20 Å)", "Ir2": "4 Al (1 at 2.50 and 3 at 2.52 Å), 2 Ga at 2.58 Å and 3 Ca (1 at 2.92 and 2 at 3.18 Å)", "Ga": "3 Ir (1 at 2.55 and 2 at 2.58 Å), 3 Al (1 at 2.76 and 2 at 2.84 Å) and 5 Ca (2 at 3.23, 1 at 3.26 and 2 at 3.43 Å)", "Al1": "3 Ir at 2.52 Å, 1 Ga at 2.76 Å, 2 Al at 2.77 Å and 5 Ca (1 at 3.17, 2 at 3.32 and 2 at 3.52 Å)", "Al2": "3 Ir (1 at 2.50 and 2 at 2.54 Å), 3 Al (1 at 2.74 and 2 at 2.77 Å) and 5 Ca (1 at 3.20, 2 at 3.31 and 2 at 3.49 Å)", "Al3": "3 Ir (1 at 2.52 and 2 at 2.53 Å), 1 Al at 2.74 Å, 2 Ga at 2.84 Å and 5 Ca (1 at 3.18, 2 at 3.26 and 2 at 3.49 Å)"}, "lowest_mixture_of_other_formulas": [{"formula": "Ca6Ir7Al16", "space_group": "Fm-3m", "share_of_atoms": 0.572, "formation_energy_eV_per_atom": -0.821, "structure_is_by_analogy": true}, {"formula": "Ca3Ir2Ga3", "space_group": "Pnma", "share_of_atoms": 0.21, "formation_energy_eV_per_atom": -0.697, "structure_is_from": "the Materials Project"}, {"formula": "IrAl", "space_group": "Pm-3m", "share_of_atoms": 0.118, "formation_energy_eV_per_atom": -1.037, "structure_is_from": "the Materials Project"}, {"formula": "Ca8Ga7", "space_group": "P2_13", "share_of_atoms": 0.099, "formation_energy_eV_per_atom": -0.519, "structure_is_by_analogy": true}], "energy_above_that_mixture_meV_per_atom": 48}, "structure": {"cell": {"a": 10.643, "b": 4.166, "c": 7.192, "beta": 90.21}, "sites": [["Ca", "2a", 0, 0, 0], ["Ca", "2a", 0.1137, 0, 0.5057], ["Ir", "2a", 0.2718, 0, 1.0014], ["Ir", "2a", 0.8394, 0, 0.5004], ["Ga", "2a", 0.3927, 0, 0.6959], ["Al", "2a", 0.3808, 0, 0.3131], ["Al", "2a", 0.729, 0, 0.1923], ["Al", "2a", 0.7298, 0, 0.8107]], "relaxed_in": "r²SCAN", "before_relaxation": {"source": "a calculated one from the Open Quantum Materials Database", "space_group": "Cm", "cell": {"a": 10.593, "b": 4.185, "c": 7.198, "beta": 90.23}, "sites": [["Ca", "2a", 0, 0, 0], ["Ca", "2a", 0.1194, 0, 0.5038], ["Ir", "2a", 0.2739, 0, 0.9998], ["Ir", "2a", 0.8424, 0, 0.4992], ["Ga", "2a", 0.4035, 0, 0.6967], ["Al", "2a", 0.389, 0, 0.3101], ["Al", "2a", 0.726, 0, 0.1925], ["Al", "2a", 0.7264, 0, 0.8085]]}}, "notes_on_the_results": {"notes": ["No lower state came from starting with parallel or opposed spins."]}, "run_times": {"relaxation_and_ground_state": ["The learned potential PET-MAD, first guess at the structure, which DFT may not use (8 atoms): 13 s on 4 vCPUs (AMD EPYC).", "r²SCAN single point, 9 runs (8 atoms): from 9 s (225 k-points, light settings) to 25 s (225 k-points, spin-polarised, light settings) on 4 vCPUs, summing to 2.2 min.", "r²SCAN single point, 5 runs: from 11 s (8 atoms, 540 k-points) to 28 s (16 atoms, 120 k-points, spin-polarised, light settings) on 16 vCPUs (AMD EPYC), summing to 80 s.", "r²SCAN relaxation, 2 runs (8 atoms): 13 s (240 k-points, 6 steps) and 23 s (540 k-points, 5 steps) on 16 vCPUs (AMD EPYC).", "r²SCAN single point with band energies (8 atoms, 288 k-points, bands at 377 k-points): 15 s on 16 vCPUs (AMD EPYC).", "r²SCAN single point with density of states (8 atoms, 108 k-points, 864-point k-mesh for the density of states): 9 s on 16 vCPUs (AMD EPYC).", "r²SCAN+SOC single point with density of states (8 atoms, 108 k-points, 864-point k-mesh for the density of states): 29 s on 16 vCPUs (AMD EPYC).", "Together these used 55 vCPU-minutes."]}}